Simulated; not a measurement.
{"formula": "NaLi2LaBr6", "space_group": "R3", "property": "electric field gradients and quadrupole couplings", "method": {"name": "r²SCAN+rVV10", "program": "dft", "known_error": "In our tests on 74 crystals, 83 quadrupole couplings of various elements lay typically 10% from the measured ones, and within 25% four times in five, though small ones can be far off."}, "notes": ["The gradients are for atoms at rest. Vzz is the tensor's principal value of largest size. A coupling is the size of eQVzz/h, for the isotope's tabulated quadrupole moment Q (Stone, IAEA, INDC(NDS)-0833, 2021). A site's number counts its element's sites in the structure's order.", "The remaining notes are on the crystal's structure and ground state.", "The gap of a halide in r²SCAN+rVV10 is typically 25 to 35% too narrow, by our tests."], "caution": "Some of these results are doubtful; see the notes after them.", "values": {"sites": {"Na": {"Vzz_1e21_V_per_m2": 0.193, "asymmetry": 0.0, "isotope": "23Na", "quadrupole_coupling_size_MHz": 0.485, "highest_NQR_line_MHz": 0.242}, "Li1": {"Vzz_1e21_V_per_m2": 0.0}, "Li2": {"Vzz_1e21_V_per_m2": 0.011, "asymmetry": 0.0, "isotope": "7Li", "quadrupole_coupling_size_MHz": 0.01, "highest_NQR_line_MHz": 0.005}, "La": {"Vzz_1e21_V_per_m2": 3.67, "asymmetry": 0.0, "isotope": "139La", "quadrupole_coupling_size_MHz": 18.3, "highest_NQR_line_MHz": 3.91}, "Br1": {"Vzz_1e21_V_per_m2": -6.27, "asymmetry": 0.84, "Vzz_axis": "at 83° to its shortest bond (to Li)", "isotope": "79Br", "quadrupole_coupling_size_MHz": 46.8, "highest_NQR_line_MHz": 26.0}, "Br2": {"Vzz_1e21_V_per_m2": -6.49, "asymmetry": 0.37, "Vzz_axis": "at 79° to its shortest bond (to Li)", "isotope": "79Br", "quadrupole_coupling_size_MHz": 48.5, "highest_NQR_line_MHz": 24.8}}}, "structure": {"cell": {"a": 7.115, "c": 19.197}, "sites": [["Na", "3a", 0, 0, 0], ["Li", "3a", 0, 0, 0.2007], ["Li", "3a", 0, 0, 0.7006], ["La", "3a", 0, 0, 0.5041], ["Br", "9b", 0.0427, 0.3407, 0.7725], ["Br", "9b", 0.0427, 0.7039, 0.2734]], "relaxed_in": "r²SCAN+rVV10", "starting_structure": "a calculated one from the Alexandria database"}, "ground_state": {"method": "r²SCAN+rVV10", "program": "dft", "energy_above_hull_meV_per_atom": 53, "magnetic_order": "none"}, "notes_on_the_results": {"notes": ["By Löwdin's projections, Br1's p orbital along the axis of Vzz holds 1.90 electrons, and the two across it 1.83 each on average; Br2's p orbital along the axis of Vzz holds 1.90 electrons, and the two across it 1.84 each on average. These counts move charge from anions to cations, so they compare only between sites with like neighbours, and to about 0.03 electron. In our tests an imbalance of under 0.2 electron followed the gradient poorly.", "At Li1, Vzz is under 0.005 in size, and is counted as zero.", "Where the asymmetry is near 1, Vzz's sign and axis say little."]}, "run_times": {"this_property": ["r²SCAN+rVV10 single point with electric field gradients (10 atoms, 162 k-points): 35 s on 4 vCPUs (Intel Xeon).", "r²SCAN+rVV10 single point (10 atoms, 162 k-points): 53 s on 4 vCPUs (Intel Xeon).", "Together these used 5.9 vCPU-minutes."]}}